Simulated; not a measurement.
{"formula": "YCuO2", "space_group": "R-3m", "property": "point defect", "of": {"defect": "O vacancy"}, "method": {"name": "HSE06 supercell at one k-point, with the atoms held where r²SCAN left them after a search in PBEsol, and corrected for its size", "program": "VASP 6.6.1, with our DFT code for the band gap and the permittivities, and pydefect 0.10.1 for the correction", "known_error": "Seven anion vacancies' levels were 0.5 eV from measured ones on average."}, "notes": ["Charges from +2 to −4 were calculated, in a supercell of 64 atoms whose images lie 9.9 Å apart. There, at one mean-value k-point, away from Γ, VASP relaxed 14 defect structures with PBEsol, and then, with r²SCAN, the best at each charge that the defect held. A relaxation stops, often at its first step in the second functional, once it is predicted to gain under 4 meV more in the first or 8 meV in the second, and that gain is counted. One that runs out of steps may have up to 50 meV left. The size correction (after Kumagai and Oba) uses a static permittivity of 7.7 to 11.7 by axis.", "Only the nearest neighbours are listed, so longer bonds may be left out.", "The remaining notes are on the crystal's structure and ground state.", "r²SCAN binds monovalent Cu in oxides too weakly against divalent Cu and the metal, by about 0.1 eV for each Cu atom in our test against measurement. So it makes Cu₂O unstable against CuO and Cu, though the real one is stable.", "r²SCAN puts Cu's and Ag's filled d levels too high, so such a compound's gap is typically 0.8 to 1.5 eV too narrow, and can close."], "caution": "Some of these results are doubtful; see the notes after them.", "structure": {"cell": {"a": 3.533, "c": 17}, "sites": [["Y", "3a", 0, 0, 0], ["Cu", "3b", 0, 0, 0.5], ["O", "6c", 0, 0, 0.3936]], "relaxed_in": "r²SCAN", "starting_structure": "a calculated one from the Materials Project"}, "values": {"host_band_gap_eV": 3.92, "stable_charges": [2, 1, 0], "further_charges_may_be_stable": true, "transition_levels": [{"charges": "+2/+1", "above_valence_band_eV": 0.91, "below_conduction_band_eV": 3.01}, {"charges": "+1/0", "above_valence_band_eV": 1.22, "below_conduction_band_eV": 2.69}]}, "ground_state": {"method": "r²SCAN", "program": "our DFT code", "energy_above_hull_meV_per_atom": 21, "magnetic_order": "none"}, "notes_on_the_results": {"notes": ["VASP then ran HSE06 on seven of the defect's structures and on the perfect cell, with the atoms held. Those are the states that were stable in r²SCAN or might become so, and the hybrid hasn't tested any other charge. The valence-band top is the perfect cell's highest level, moved by r²SCAN's step from its k-point to the true top, and the gap of 3.9 eV is HSE06's by our DFT code.", "The study in r²SCAN has these doubts. A charge more negative than −2 would be unusual for this defect, and isn't counted. Whether a charge more negative than 0 is stable isn't known, since that turns on an energy that this method can't give. The hybrid ran only on its structures, so a level beside a charge of −4 isn't settled here either.", "As the Fermi level rises through the gap, the defect's charge seems to go from +2 to +1, then 0, then −4. (+2/+1) lies 0.91 eV above the valence-band top and 3.01 eV below the conduction-band bottom. (+1/0) lies 1.22 eV above the valence-band top and 2.69 eV below the conduction-band bottom. (0/−4) isn't settled, and came out 3.47 eV above the valence-band top and 0.45 eV below the conduction-band bottom. It takes more than one electron at once (negative U), and there the charge −1 lies 0.23 eV higher, −2 lies 0.12 eV higher and −3 lies 0.26 eV higher.", "Counting from the valence-band top, the study from r²SCAN's energies, in the same gap, has (+2/+1) at 1.01 eV; (+1/0) at 1.39 eV; (0/−4) at 3.25 eV. Not all of that study's levels are settled.", "At a charge of +2, one Cu atom nearby moves 1.3 Å, and then has 1 O at 1.85 Å. At a charge of +1, with one unpaired electron and 58% of the atoms' spin on three Cu and one Y, its nearest Cu (at first 1.81 Å away) moves about 0.1 Å outwards. At a charge of 0, its nearest Cu (at first 1.81 Å away) moves about 0.3 Å inwards. At a charge of −4, one Cu atom nearby moves 1.0 Å towards the site, and then has 2 O at 2.07 to 2.10 Å and 2 Cu at 2.49 to 2.52 Å, while 5 other Cu atoms move 1.0 Å towards the site.", "At a charge of −4 the defect has more electrons than its kind usually holds. The extra electrons may be trapped on the host's atoms beside it, and no run shows whether they would be lower if trapped far away.", "HSE06 often makes so wide a gap too narrow, by a few tenths of an eV or, in the widest, by over 2 eV, so levels may lie further from one edge or both than is given, and one just inside the true gap may be missed.", "Another form of this crystal is 1 meV per atom lower, so this one may be unstable to a distortion that this supercell can't hold."]}, "run_times": {"this_property": ["Our DFT code, r²SCAN single point (4 atoms, 196 k-points): 4 s on 4 vCPUs (AMD EPYC).", "Our DFT code, HSE06 single point with band energies, 2 runs (4 atoms, 196 k-points): 15 s (bands at 1 k-point) and 17 s (bands at 3 k-points) on 16 vCPUs (AMD EPYC).", "Our DFT code, r²SCAN single point with band energies (4 atoms, 320 k-points, bands at 4 k-points): 4 s on 4 vCPUs (AMD EPYC).", "Our DFT code, r²SCAN DFPT Γ-point phonons, permittivity and Born charges with their ground state (4 atoms, 256 k-points, further k-points of its own for the field's response): 19 s on 4 vCPUs (AMD EPYC).", "pydefect, finite-size charge corrections, 24 runs: 2 to 4 s each on 4 vCPUs (AMD EPYC), summing to 70 s.", "Its runs, timed or not, include those on the perfect crystal, and the semilocal search for the defect's structures."]}}